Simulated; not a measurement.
{"formula": "C16H17ClN2O3", "space_group": "P-1", "property": "band gap", "method": {"name": "HSE06, without phonons or spin–orbit coupling, but for the values that name the coupling", "program": "dft", "known_error": ""}, "notes": ["HSE06's band edges were sought on its k-mesh, at points where the ground state's bands lie at or near their edges, and where its own levels pointed to a narrower gap. So a place that symmetry doesn't fix is usually taken from those bands, and is only rough.", "Coordinates of k are in the reciprocal axes of the conventional cell."], "values": {"band_gap_eV": 2.95, "gap_type": "indirect", "valence_top_at": "zone-boundary point k = (0, 0, 0.5)", "conduction_bottom_at": "zone-boundary point k = (0.5, 0.5, 0)", "least_direct_gap_eV": 3.04, "least_direct_gap_at": "near k = (0.43, 0.37, 0.15)", "band_gap_with_spin_orbit_eV": 2.95}, "structure": {"cell": {"a": 7.117, "b": 8.1, "c": 12.804, "alpha": 87.96, "beta": 80.44, "gamma": 76.37}, "sites": [["C", "2i", 0.0243, 0.2381, 0.4732], ["C", "2i", 0.0302, 0.6164, 0.3574], ["C", "2i", 0.0485, 0.4575, 0.7251], ["C", "2i", 0.0724, 0.0821, 0.3083], ["C", "2i", 0.0962, 0.3056, 0.5541], ["C", "2i", 0.179, 0.7516, 0.5133], ["C", "2i", 0.2317, 0.6032, 0.3463], ["C", "2i", 0.2729, 0.1632, 0.0216], ["C", "2i", 0.3032, 0.6716, 0.4253], ["C", "2i", 0.314, 0.1576, 0.9117], ["C", "2i", 0.3219, 0.6544, 0.9139], ["C", "2i", 0.3571, 0.1391, 0.3794], ["C", "2i", 0.3931, 0.2267, 0.0761], ["C", "2i", 0.406, 0.7275, 0.0883], ["C", "2i", 0.4452, 0.7193, 0.9778], ["C", "2i", 0.4726, 0.2127, 0.8559], ["H", "2i", 0.0107, 0.978, 0.345], ["H", "2i", 0.0412, 0.8297, 0.7275], ["H", "2i", 0.0791, 0.5665, 0.9177], ["H", "2i", 0.1325, 0.5999, 0.0436], ["H", "2i", 0.1483, 0.1193, 0.0628], ["H", "2i", 0.1918, 0.0287, 0.2453], ["H", "2i", 0.2504, 0.3011, 0.5476], ["H", "2i", 0.2405, 0.8019, 0.5735], ["H", "2i", 0.272, 0.5415, 0.7511], ["H", "2i", 0.2825, 0.6856, 0.133], ["H", "2i", 0.3295, 0.5359, 0.2793], ["H", "2i", 0.3619, 0.2373, 0.1615], ["H", "2i", 0.401, 0.2582, 0.387], ["H", "2i", 0.4081, 0.052, 0.442], ["H", "2i", 0.4316, 0.0834, 0.3032], ["H", "2i", 0.4597, 0.6597, 0.4187], ["H", "2i", 0.5001, 0.2096, 0.7702], ["O", "2i", 0.047, 0.5007, 0.1862], ["O", "2i", 0.2283, 0.4761, 0.6961], ["O", "2i", 0.366, 0.6472, 0.8152], ["N", "2i", 0.1473, 0.1689, 0.3834], ["N", "2i", 0.1641, 0.6062, 0.9638], ["Cl", "2i", 0.1651, 0.078, 0.8423]], "relaxed_in": "r²SCAN+rVV10", "starting_structure": "a measured one from the Crystallography Open Database"}, "ground_state": {"method": "r²SCAN+rVV10", "program": "dft", "energy_above_hull_meV_per_atom": 191, "band_gap_eV": 2.18, "magnetic_order": "none"}, "notes_on_the_results": {"notes": ["Spin–orbit coupling doesn't change the gap in r²SCAN on this structure, and so is taken not to change HSE06's.", "The remaining notes are on the crystal's structure and ground state.", "Its volume ends 6% smaller than in the measured structure from which it began. The calculation leaves out thermal and zero-point expansion."]}, "run_times": {"this_property": ["HSE06 single point with band energies (78 atoms, 12 k-points, bands at 7 k-points): 33 s on 32 vCPUs (AMD EPYC).", "r²SCAN single point, 2 runs (78 atoms): 11 s (18 k-points) and 28 s (60 k-points) on 16 vCPUs (Intel Xeon).", "r²SCAN single point with band energies, 3 runs (78 atoms, 18 k-points): from 13 s (bands at 15 k-points) to 38 s (bands at 65 k-points) on 16 vCPUs, summing to 76 s.", "r²SCAN+SOC single point with band energies (78 atoms, 18 k-points, with a search for the band edges over many further k-points): 34 s on 16 vCPUs (AMD EPYC).", "Together these used 57 vCPU-minutes.", "Of these, the runs added for a study of the band edges with spin–orbit coupling (methods run: r²SCAN, r²SCAN+SOC) used 40 vCPU-minutes.", "A calculation may also rest on runs that weren't added for it."]}}